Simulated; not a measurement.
{"molecule": "InCl2(hfac)", "what": "The cross section and rate for the ionisation of dichloro(hexafluoroacetylacetonato)indium by electrons, with its polarisability, in the gas", "formula": "C5HCl2F6InO2", "ligands": {"hfac": "hexafluoroacetylacetonato"}, "about": "Each species is calculated as one molecule in vacuum, in its lowest form found. Molecules are chosen to fill series, and some have never been made.", "series": ["The ions of MCl2(hfac), in the gas", "The ions of InCl2X, in the gas"], "method": {"structure": "The lowest form found of the neutral, a singlet, from starts that the learned potential OrbMol-v2 proposed. It was relaxed in ωB97X-D3(BJ), in PySCF.", "cross_section": "The binary-encounter-Bethe (BEB) model of Kim and Rudd (Phys. Rev. A 50, 3954), a formula with no fitted constant, on the binding and kinetic energies of Hartree–Fock orbitals from PySCF 2.15.1. Those are in def2-TZVP. The level with the largest share (99%) of the orbital that ωB97X-D3(BJ)'s ion lacks is moved to ωB97M-V's vertical ionisation energy, as is any that lies above that, and the others keep Hartree–Fock's energies, which are often too deep. The rates depend strongly on those levels, so they're rougher than the peak. It's the total over all the ions that a collision gives, but leaves out excitation followed by autoionisation. Orbitals of like energies are listed together. Atoms beyond Ne have that basis uncontracted, and SBKJC core potentials, after Huo and Kim (Chem. Phys. Lett. 319, 576). Ionisation from those cores is left out.", "on_G₀W₀'s_levels": "The same sum, on ωB97X-D3(BJ)'s orbitals in that basis, with their binding energies from PySCF's G₀W₀ (density-fitted, by analytic continuation), and with no level moved. Each estimates a band of the photoelectron spectrum, without spin–orbit coupling, though beyond about 20 eV a real band often breaks up into satellites. Levels that DFT puts deeper than 40 eV only keep DFT's energies, and are marked so. A level's make-up is Löwdin's, in the free atoms' orbitals.", "dipole_and_polarisability": "ωB97M-V without its VV10 term, in PySCF, with all electrons in x2c-TZVPPall and diffuse functions. The polarisability is the electronic part alone, from the dipole in small static fields."}, "checks_against_measurements": ["On 13 measured peak cross sections of main-group molecules (etchants, CO2 and halides of Si, Ga, Ge and Sn), BEB on Hartree–Fock's levels is off by a mean of 1.54 Å² (20.6%), and it misses the limits that were set beforehand (20% in values, 50% in their differences, and 85% of those with the right sign). Its mean signed error is -9.8%, and its largest is 3.71 Å². Its differences between related molecules are 38% off, and 10 of the 11 that are clearly not zero have the right sign. On those 13, BEB on G₀W₀'s levels is off by 22.7%, and misses the limits too. On 7 more (alcohols, oxides of nitrogen and C2H2), which are too few to judge, the two are off by 12.5% and 20.6%, or 16.1% and 19.5% with a rough value for SiMe4.", "The rates, and the cross sections away from the peak, aren't checked.", "On 240 measured photoelectron bands up to 20 eV, of 50 small closed-shell molecules with no metal (matched in order), G₀W₀ is off by a mean of 0.24 eV (1.6%) and at most 1.0 eV, which passes the limit of 3% that was set beforehand. On 58 measured first bands of closed shells, many with heavy atoms, G₀W₀ is off by a mean of 0.15 eV (1.3%) and at most 0.5 eV, which passes the limit of 3% that was set beforehand. Radicals' aren't checked.", "On 16 measured polarisabilities (of hydrides, halides, three metallocenes and OsO4), ωB97M-V is off by a mean of 0.31 Å³ (3.6%), which passes the limit of 6% that was set beforehand, as do its trends. It had no case like this one, so this counts as unchecked."], "vertical_ionisation_energy_eV": {"ωB97M-V": 10.53, "PBE0-D3(BJ)": 10.45, "r²SCAN-D4": 10.23, "B2GP-PLYP-D3(BJ)": 10.66}, "Hartree–Fock_orbitals_[binding_eV,kinetic_eV,electrons]": [[11.4, 40.4, 2, "moved to the ionisation energy"], [12.7, 24.8, 6], [12.9, 25.5, 2], [13.7, 25.3, 2], [14.0, 65.9, 2], [14.6, 35.3, 2], [15.8, 51.9, 2], [16.8, 56.5, 2], [17.5, 60.3, 2], [17.8, 52.0, 2], [17.9, 72.2, 2], [18.6, 94.6, 4], [19.1, 89.0, 8], [19.5, 59.2, 2], [20.0, 79.0, 4], [20.3, 83.2, 4], [20.7, 71.9, 2], [22.1, 59.2, 2], [22.1, 65.7, 2], [23.4, 74.9, 8], [24.5, 61.2, 2], [25.6, 69.5, 2], [27.8, 69.4, 2], [28.5, 54.5, 4], [28.9, 73.9, 2], [29.9, 122.3, 4], [30.4, 108.9, 2], [30.8, 82.8, 2], [31.0, 64.1, 4], [40.0, 70.9, 4], [45.5, 105.0, 8], [48.0, 91.0, 4], [99.4, 89.6, 6], [146.6, 59.6, 2], [309.7, 436.0, 6], [314.4, 436.5, 4], [561.6, 794.4, 4], [717.7, 1013.4, 12]], "BEB_cross_section_Å²": {"12 eV": 0.151, "15 eV": 1.37, "20 eV": 4.55, "30 eV": 11.3, "50 eV": 19.0, "70 eV": 22.0, "100 eV": 23.0, "200 eV": 20.4, "500 eV": 13.1, "1000 eV": 8.29}, "its_peak": {"eV": 101, "Å²": 23.0}, "BEB_rate_coefficient_for_Maxwellian_electrons_m³_per_s": {"kT = 2 eV": {"value": 1.9e-16, "with_the_methods'_highest_and_lowest_ionisation_energies": [1.9e-16, 2.1e-16]}, "kT = 3 eV": {"value": 2e-15, "with_the_methods'_highest_and_lowest_ionisation_energies": [2e-15, 2.1e-15]}, "kT = 5 eV": {"value": 1.7e-14, "with_the_methods'_highest_and_lowest_ionisation_energies": [1.7e-14, 1.7e-14]}, "kT = 10 eV": {"value": 1.1e-13, "with_the_methods'_highest_and_lowest_ionisation_energies": [1.1e-13, 1.1e-13]}}, "on_G₀W₀'s_levels": {"G₀W₀_levels_[binding_eV,kinetic_eV,electrons,make-up]": [[10.8, 45.8, 2, "55% C 2p, 38% O 2p"], [11.9, 24.8, 4, "99% Cl 3p"], [11.9, 49.1, 2, "47% Cl 3p, 31% O 2p"], [12.0, 28.9, 2, "89% Cl 3p"], [12.3, 45.7, 2, "46% Cl 3p, 29% O 2p"], [13.0, 26.1, 2, "86% Cl 3p"], [13.2, 53.1, 2, "42% O 2p, 26% Cl 3p"], [14.4, 40.3, 2, "43% Cl 3p"], [15.0, 69.9, 2, "51% O 2p, 33% F 2p"], [15.7, 83.4, 6, "73% F 2p"], [16.0, 88.8, 4, "86% F 2p"], [16.6, 85.7, 6, "84% F 2p"], [16.7, 69.6, 2, "57% F 2p, 22% C 2p"], [17.4, 69.1, 2, "65% F 2p"], [17.5, 52.9, 2, "29% F 2p, 27% C 2p"], [17.5, 82.9, 6, "91% F 2p"], [18.0, 64.2, 2, "45% O 2p, 28% C 2p"], [19.3, 62.7, 2, "37% C 2p, 35% F 2p"], [19.5, 57.0, 2, "38% O 2p"], [21.0, 75.9, 8, "70% F 2p"], [21.8, 62.0, 2, "42% F 2p, 34% C 2p"], [22.7, 72.8, 2, "47% F 2p, 23% C 2p"], [24.4, 67.3, 2, "47% Cl 3s, 45% In 4d"], [24.4, 71.3, 2, "33% F 2p, 21% C 2p"], [24.6, 68.6, 2, "45% In 4d, 42% Cl 3s"], [25.2, 77.0, 2, "26% C 2p, 21% C 2s"], [26.2, 120.4, 4, "98% In 4d"], [26.4, 50.7, 2, "25% C 2s, 25% Cl 3s"], [26.5, 104.2, 2, "77% In 4d"], [26.6, 65.1, 4, "43% In 4d, 30% Cl 3s"], [33.8, 71.7, 4, "57% O 2s"], [38.8, 105.3, 8, "81% F 2s"], [40.4, 89.3, 4, "67% F 2s, 21% C 2s", "DFT's"], [86.9, 89.8, 6, "100% In 4p", "DFT's"], [130.0, 60.4, 2, "99% In 4s", "DFT's"], [283.2, 435.4, 6, "99% C 1s", "DFT's"], [287.5, 435.9, 4, "100% C 1s", "DFT's"], [525.0, 793.8, 4, "100% O 1s", "DFT's"], [675.6, 1012.8, 12, "100% F 1s", "DFT's"]], "BEB_cross_section_Å²": {"12 eV": 0.128, "15 eV": 1.93, "20 eV": 6.25, "30 eV": 14.4, "50 eV": 23.1, "70 eV": 26.2, "100 eV": 27.1, "200 eV": 23.7, "500 eV": 15.1, "1000 eV": 9.5}, "its_peak": {"eV": 97, "Å²": 27.2}, "BEB_rate_coefficient_for_Maxwellian_electrons_m³_per_s": {"kT = 2 eV": 2.7e-16, "kT = 3 eV": 2.8e-15, "kT = 5 eV": 2.3e-14, "kT = 10 eV": 1.4e-13}, "agreement": "Its first level, at 10.76 eV, is 2% above ωB97M-V's vertical ionisation energy. Its peak is 18% above that on Hartree–Fock's levels, and its rate at kT = 3 eV is 37% above theirs."}, "in_ωB97M-V": {"dipole_moment_D": 2.05, "mean_polarisability_Å³": 19.8}, "atoms_in_ωB97X-D3(BJ)_Å": "In 0.000 0.000 0.000; Cl 1.806 -1.155 -0.793; Cl -0.649 2.120 -0.551; F -3.986 -3.377 1.545; C -3.417 -2.759 0.501; F -4.351 -2.019 -0.109; F -2.983 -3.692 -0.355; C -2.232 -1.855 0.925; O -1.688 -1.279 -0.057; C -1.898 -1.768 2.282; C -0.852 -0.968 2.760; C -0.574 -0.930 4.284; F -0.744 0.317 4.740; F -1.388 -1.743 4.971; F 0.689 -1.304 4.520; O -0.064 -0.231 2.105; H -2.479 -2.343 2.997", "run_times": ["ωB97X-D3(BJ) relaxations of a neutral species, with its vibrations, and its single points in four functionals and with spin–orbit coupling, and its ions at that structure, its Hartree–Fock orbitals and its dipole in small fields, in PySCF (17 atoms): 2,768 s on 16 vCPUs (Intel Xeon).", "ωB97X-D3(BJ) single points of a neutral and its cation, with the neutral's Hartree–Fock orbitals and G0W0 levels, in PySCF (17 atoms): 843 s on 32 vCPUs (Intel Xeon)."]}